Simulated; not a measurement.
{"formula": "W3CrB2", "space_group": "Fmm2", "property": "Bader charges", "method": {"name": "r²SCAN, with Bader's analysis of the density", "program": "our DFT code", "known_error": "In our tests on over 100 crystals, our DFT code's and VASP's mean charges of an element differed by 0.01 e in the median, and by about 0.3 e at most, in perchlorates, where our DFT code's match a calculation with all the electrons."}, "notes": ["A Bader charge is not an oxidation state: in a salt it's usually smaller, and in an alloy it also counts how the atoms share the space.", "Our own script averages the atoms' charges, and gives any maximum of the density on a bond between two like atoms of a non-metal or metalloid to those atoms.", "Electrons between the atoms, as in an electride, count as an atom's unless the density has a maximum there.", "The values leave out spin–orbit coupling.", "The remaining notes are on the crystal's structure and ground state.", "r²SCAN puts the magnetic metals Cr, Fe and Co too low in energy beside many of their compounds, so one that has been made can seem unstable, most of all where that element is among its competing phases.", "A non-collinear magnetic order, of which none was calculated, may be lower.", "r²SCAN can give a metal moments that are too large, or that the real one lacks, and can choose the wrong order."], "caution": "The crystal's structure or ground state is in some doubt; see the notes after the results.", "structure": {"cell": {"a": 4.648, "b": 7.821, "c": 7.729}, "sites": [["W", "4a", 0, 0, 0], ["W", "8c", 0, 0.168, 0.3314], ["Cr", "4a", 0, 0, 0.6571], ["B", "8b", 0.25, 0.25, 0.0826]], "relaxed_in": "r²SCAN", "starting_structure": "a calculated one from the Open Quantum Materials Database"}, "values": {"mean_charges_e": {"W": 0.46, "Cr": 0.74, "B": -1.07}, "mean_basin_volumes_Å3": {"W": 14.1, "Cr": 9.6, "B": 9.2}}, "ground_state": {"method": "r²SCAN", "program": "our DFT code", "energy_above_hull_meV_per_atom": 78, "magnetic_order": "ferromagnetic", "kind_of_order_is_decided_in_this_method": false}, "notes_on_the_results": {"notes": ["The remaining notes are on the crystal's structure and ground state.", "The magnetic order is undecided, since the lowest states are too close to rank with confidence."]}, "run_times": {"this_property": ["Our DFT code, r²SCAN single point with Bader charges (6 atoms, 1,536 k-points, spin-polarised): 71 s on 16 vCPUs (Intel Xeon)."]}}